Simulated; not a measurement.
{"formula": "Ba10CuZn4W5O30", "space_group": "C2/m", "property": "band gap", "method": {"name": "HSE06, without phonons or spin–orbit coupling, but for the values that name the coupling", "program": "dft", "known_error": "In our tests on nine magnetic oxides of copper, HSE06's gap was always wider than the measured one, by 1.4 eV on average."}, "notes": ["Whether the gap is direct is left open, since the calculated cell is nearly 5 copies of a smaller one, whose bands it folds together.", "Excitations within a partly filled d shell can absorb light far below this gap.", "That is with the moments along c, and is only an estimate, since a magnet's band edges may be other states in the two methods.", "The remaining notes are on the crystal's structure and ground state.", "r²SCAN can choose the wrong magnetic order, or give one to a crystal that really has none."], "caution": "The crystal's structure or ground state is in some doubt; see the notes after the results.", "structure": {"cell": {"a": 18.983, "b": 5.694, "c": 14.075, "beta": 118.15}, "sites": [["Ba", "4i", 0.0018, 0, 0.2501], ["Ba", "4i", 0.2001, 0, 0.051], ["Ba", "4i", 0.1996, 0, 0.5497], ["Ba", "4i", 0.4011, 0, 0.3501], ["Ba", "4i", 0.3988, 0, 0.8485], ["Cu", "2a", 0, 0, 0], ["Zn", "4i", 0.1987, 0, 0.7981], ["Zn", "4i", 0.3977, 0, 0.5972], ["W", "2c", 0, 0, 0.5], ["W", "4i", 0.202, 0, 0.3017], ["W", "4i", 0.401, 0, 0.0989], ["O", "4i", 0.0928, 0, 0.6406], ["O", "4i", 0.1108, 0, 0.1646], ["O", "4i", 0.2959, 0, 0.4424], ["O", "4i", 0.3074, 0, 0.959], ["O", "4i", 0.4943, 0, 0.2383], ["O", "8j", 0.0478, 0.2389, 0.4521], ["O", "8j", 0.0509, 0.2577, 0.9496], ["O", "8j", 0.1465, 0.2612, 0.8536], ["O", "8j", 0.1542, 0.2393, 0.3497], ["O", "8j", 0.2505, 0.2391, 0.254]], "relaxed_in": "r²SCAN", "starting_structure": "a calculated one from the Materials Project"}, "values": {"band_gap_eV": 3.44, "gap_type": null, "least_direct_gap_eV": null, "band_gap_with_spin_orbit_eV": 3.43, "sizes_of_the_largest_moments_within_atomic_spheres_μB": {"Cu": 0.8}}, "ground_state": {"method": "r²SCAN", "program": "dft", "energy_above_hull_meV_per_atom": 6, "band_gap_eV": 0.9, "band_gap_with_spin_orbit_eV": 0.89, "magnetic_order": "ferromagnetic", "kind_of_order_is_decided_in_this_method": false}, "notes_on_the_results": {"notes": ["The gap with spin–orbit coupling is HSE06's, less the 0.01 eV that the coupling takes from the gap in r²SCAN on this structure.", "The remaining notes are on the crystal's structure and ground state.", "The magnetic order is undecided, since the lowest states are too close to rank with confidence."]}, "run_times": {"this_property": ["HSE06 single point with band energies (50 atoms, 16 k-points, bands at 7 k-points, spin-polarised): 97 s on 32 vCPUs (AMD EPYC)."]}}